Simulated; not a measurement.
{"formula": "NiCu", "space_group": "P4/mmm", "property": "magnetic moments under pressure", "method": {"name": "r²SCAN, from cells of slightly less and more volume with the shape and atoms relaxed, at 0 K", "program": "dft", "known_error": "In our tests of r²SCAN on three strongly magnetic metals, the net moment's fall with pressure was within 12% of the measured one in two of them, but three times too small in YFe₂, and in 29 crystals whose d ln m/d ln V was 1 or more, another meta-GGA found no magnetic order in half, and typically differed by a factor of two in the rest."}, "caution": "The crystal's structure or ground state is in some doubt; see the notes after the results.", "structure": {"cell": {"a": 2.484, "c": 3.531}, "sites": [["Ni", "1a", 0, 0, 0], ["Cu", "1d", 0.5, 0.5, 0.5]], "relaxed_in": "r²SCAN", "starting_structure": "an ordered model of a disordered alloy, made by putting other elements into a structure from the Materials Project or the Crystallography Open Database and relaxing it with the learned potential PET-OMat"}, "values": {"log_moment_slope_with_log_volume": 2.05, "hydrostatic_bulk_modulus_GPa": 192}, "ground_state": {"method": "r²SCAN", "program": "dft", "energy_above_hull_meV_per_atom": 80, "magnetic_order": "ferromagnetic"}, "notes_on_the_results": {"notes": ["With 2% less and more volume (steps of 0.02 in ln V), and the shape and atoms relaxed, in the same magnetic order, the pressure changes by +4.03 and −3.65 GPa, which is a bulk modulus of 192 GPa. Each 1% of volume changes a by 0.34% and c by 0.32%.", "The integral of the spin density's size, which is 0.23 μB per atom, changes by −4.21% when squeezed and by +3.99% when stretched, so d ln m/d ln V is 2.05. The net moment changes by −0.014 and +0.013 μB per formula unit.", "The remaining notes are on the crystal's structure and ground state.", "Another structure of this formula, one from the Materials Project in space group R-3m, lies 41 meV per atom below the crystal.", "DFT often gives a metal weak moments that the real one lacks, so this one's may not be real."]}, "run_times": {"this_property": ["r²SCAN relaxation in a fixed cell, 7 runs (2 atoms, 9,386 k-points, spin-polarised, 1 step): 9 to 11 s each on 16 vCPUs (AMD EPYC), summing to 69 s."]}}